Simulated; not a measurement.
{"formula": "Ag4SnP10", "space_group": "R3m", "property": "Mössbauer parameters", "of": {"nucleus": "119Sn"}, "method": {"name": "r²SCAN", "program": "dft", "known_error": "In our tests its isomer shifts missed 27 measured ones by 0.12 mm/s on average, and its splittings were typically a quarter off, and too large for tin(II)."}, "notes": ["The parameters are for atoms at rest. Velocities are for the γ ray of 23.87 keV. The splitting has the sign of eQVzz, for the excited level's tabulated quadrupole moment Q of −132 mb (Stone, IAEA, INDC(NDS)-0833, 2021).", "The isomer shift is against CaSnO₃ or SnO₂, from the density at the nucleus by a straight line that is fitted to the measured shifts of 27 sites. How well it ranks similar crystals hasn't been tested.", "Spin–orbit coupling is left out, which can move the gradients at and beside Sn. In our tests it moved some heavy elements' by next to nothing, and Bi's in Bi₂Se₃ by over half."], "values": {"sites": {"Sn": {"isomer_shift_mm_per_s": 2.23, "quadrupole_splitting_mm_per_s": 0.97, "Vzz_1e21_V_per_m2": -11.8, "asymmetry": 0, "Vzz_axis": "along c"}}}, "structure": {"cell": {"a": 7.491, "c": 18.731}, "sites": [["Ag", "3a", 0, 0, 0], ["Ag", "9b", 0.1359, 0.8641, 0.463], ["Sn", "3a", 0, 0, 0.5859], ["P", "3a", 0, 0, 0.1308], ["P", "9b", 0.1544, 0.8456, 0.329], ["P", "9b", 0.1745, 0.8255, 0.8341], ["P", "9b", 0.1746, 0.8254, 0.9504]], "relaxed_in": "r²SCAN", "starting_structure": "a calculated one, made by putting other elements into a structure from the Materials Project or the Crystallography Open Database and relaxing it with the learned potential PET-OMat"}, "ground_state": {"method": "r²SCAN", "program": "dft", "energy_above_hull_meV_per_atom": 5, "magnetic_order": "none"}, "notes_on_the_results": {"notes": ["By Löwdin's projections, Sn's valence shell holds 1.57 s and 2.37 p electrons, of which the p orbital along the axis of Vzz holds 0.92 electrons, and the two across it 0.72 each on average. These counts move charge from anions to cations, so they compare only between sites with like neighbours, and to about 0.03 electron. In our tests such counts followed large changes of a gradient, but not always those of about 10%. In a few test crystals an s electron was worth about +3.6 mm/s of shift, and a p electron −0.4."]}, "run_times": {"this_property": ["r²SCAN single point with electric field gradients, 2 runs (15 atoms): 10 s (7×7×7 k-mesh) and 21 s (9×9×9 k-mesh) on 16 vCPUs (AMD EPYC).", "r²SCAN single point (15 atoms, 7×7×7 k-mesh): 16 s on 16 vCPUs (AMD EPYC).", "Together these used 13 vCPU-minutes."]}}